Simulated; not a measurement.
{"formula": "Rb3Sb2Br9", "space_group": "P-3m1", "property": "surface energy and band edges", "of": {"face": "(1 0 -1 2)", "termination": "half a plane of Br, with Sb at 1.79 Å beneath it as cut"}, "method": {"name": "r²SCAN+rVV10 on a slab, with HSE06 for the band edges that are marked so", "program": "dft", "known_error": "In our tests on ten faces, ionisation energies were on average 0.4 eV off in HSE06 and 0.8 in r²SCAN, and up to 1.1 and 1.7 too low (MgO), and seven faces' affinities 0.3 and 0.4 eV off on average, and up to 0.9 and 1.2; the surface energy is untested."}, "notes": ["The cut leaves half of one plane on each side, and a face that ends in a whole plane can have very different values.", "The cut breaks 14.1 Rb–Br (3.85 to 3.96 Å) and 1.6 Sb–Br (2.90 Å) bonds per nm², for the two new faces together.", "The slab is bare and stoichiometric. A learned potential (PET-OMat) chose its cut and starting positions, from which r²SCAN+rVV10 relaxed it, with its middle held. A reconstruction may have been missed.", "The remaining notes are on the crystal's structure and ground state.", "A real form can lie above another if it is made at high pressure or temperature. DFT can also misrank two forms, as r²SCAN puts rutile above anatase, and hcp Co above bcc.", "The gap of a halide in r²SCAN+rVV10 is typically 25 to 35% too narrow, by our tests.", "With spin–orbit coupling a gap in r²SCAN+rVV10 is usually too narrow, so it needn't be nearer the real one than the gap without."], "caution": "Some of these results are doubtful; see the notes after them.", "values": {"surface_energy_J_per_m2": null, "ionisation_energy_eV": 5.88, "electron_affinity_eV": 3.92, "ionisation_energy_hse06_eV": 6.1, "electron_affinity_hse06_eV": 3.77, "gap_at_face_eV": 1.97, "tensile_surface_stress_averaged_over_directions_N_per_m": 0.0, "outer_atoms_move_out_from_slab_middle_A": {"Br": {"least": -0.45, "greatest": 0.06}}}, "structure": {"cell": {"a": 7.736, "c": 9.597}, "sites": [["Rb", "1a", 0, 0, 0], ["Rb", "2d", "1/3", "2/3", 0.3329], ["Sb", "2d", "1/3", "2/3", 0.8072], ["Br", "3e", 0.5, 0, 0], ["Br", "6i", 0.1658, 0.8342, 0.6582]], "relaxed_in": "r²SCAN+rVV10", "starting_structure": "a calculated one from the Materials Project", "slab": {"atoms": 70, "thickness_A": 19.5, "surface_cell": {"a": 7.74, "b": 16.48, "gamma": 90.0}}}, "ground_state": {"method": "r²SCAN+rVV10", "program": "dft", "energy_above_hull_meV_per_atom": 14, "magnetic_order": "none"}, "notes_on_the_results": {"notes": ["Relaxed in a learned potential, the crystal would itself distort in this face's cell. That may have lowered the surface energy by up to 0.03 J/m², so it isn't given as a value. The slab's free planes may have distorted too, so its other values are less sure.", "The values leave out spin–orbit coupling, which takes the crystal's gap from 1.97 to 1.86 eV, and can move both band edges.", "The remaining notes are on the crystal's structure and ground state.", "The crystal lies 14 meV per atom above another structure of this formula, one from the Materials Project in space group P2_1/c."]}, "run_times": {"this_property": ["The learned potential PET-OMat, first guess at the structure, which DFT may not use (14 atoms): 9 s on 4 vCPUs (AMD EPYC).", "The learned potential PET-OMat, screening and relaxations of candidate slabs, 4 runs (at most 128 atoms): from 2.1 min (1 face) to 8.4 min (13 faces) on 16 vCPUs (Intel Xeon), summing to 16 min.", "r²SCAN+rVV10 single point, 12 runs: from 12 s (28 atoms, 9 k-points, cell with vacuum) to 92 s (70 atoms, 6 k-points, cell with vacuum) on 16 vCPUs, summing to 7.3 min.", "r²SCAN+rVV10 single point, 5 runs: from 23 s (14 atoms, 45 k-points) to 60 s (28 atoms, 4 k-points, cell with vacuum) on 4 vCPUs (Intel Xeon), summing to 3.2 min.", "r²SCAN+rVV10 relaxation in a fixed cell, 8 runs (cell with vacuum): from 26 s (42 atoms, 9 k-points, 6 steps) to 2.2 min (84 atoms, 3 k-points, 7 steps) on 16 vCPUs, summing to 9.5 min.", "r²SCAN+rVV10 single point with band energies, 4 runs (cell with vacuum): from 76 s (42 atoms, 9 k-points, bands at 15 k-points) to 4.1 min (84 atoms, 6 k-points, bands at 10 k-points) on 16 vCPUs (Intel Xeon), summing to 9.5 min.", "r²SCAN+rVV10 single point with band energies (14 atoms, 18 k-points, bands at 1 k-point): 18 s on 4 vCPUs (Intel Xeon).", "HSE06 single point with band energies (14 atoms, 18 k-points, bands at 1 k-point): 9 s on 16 vCPUs (AMD EPYC).", "HSE06 single point, 4 runs (cell with vacuum): from 39 s (28 atoms, 2 k-points) to 2.6 min (56 atoms, 2 k-points) on 16 vCPUs (Intel Xeon), summing to 6.5 min.", "Together these used 13 vCPU-hours.", "These runs were for 4 cuts of its faces together."]}}